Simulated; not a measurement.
{"formula": "Ba4In2Se2S5", "space_group": "P4/mbm", "property": "electric field gradients and quadrupole couplings", "method": {"name": "r²SCAN+rVV10", "program": "dft", "known_error": "In our tests on 74 crystals, 83 quadrupole couplings of various elements lay typically 10% from the measured ones, and within 25% four times in five, though small ones can be far off."}, "notes": ["The gradients are for atoms at rest. Vzz is the tensor's principal value of largest size. A coupling is the size of eQVzz/h, for the isotope's tabulated quadrupole moment Q (Stone, IAEA, INDC(NDS)-0833, 2021). A site's number counts its element's sites in the structure's order.", "Spin–orbit coupling is left out, which can move the gradients at and beside In. In our tests it moved some heavy elements' by next to nothing, and Bi's in Bi₂Se₃ by over half.", "The remaining notes are on the crystal's structure and ground state.", "The gap in r²SCAN+rVV10 is typically 20 to 30% too narrow, by our tests."], "values": {"sites": {"Ba1": {"Vzz_1e21_V_per_m2": 2.53, "asymmetry": 0.0, "isotope": "137Ba", "quadrupole_coupling_size_MHz": 14.4, "highest_NQR_line_MHz": 7.21}, "Ba2": {"Vzz_1e21_V_per_m2": -11.4, "asymmetry": 0.57, "isotope": "137Ba", "quadrupole_coupling_size_MHz": 65.2, "highest_NQR_line_MHz": 34.3}, "In": {"Vzz_1e21_V_per_m2": 4.76, "asymmetry": 0.59, "Vzz_axis": "at right angles to c", "isotope": "115In", "quadrupole_coupling_size_MHz": 88.8, "highest_NQR_line_MHz": 14.4}, "Se": {"Vzz_1e21_V_per_m2": -18.4, "asymmetry": 0.02}, "S1": {"Vzz_1e21_V_per_m2": 1.27, "asymmetry": 0.0, "isotope": "33S", "quadrupole_coupling_size_MHz": 2.14, "highest_NQR_line_MHz": 1.07}, "S2": {"Vzz_1e21_V_per_m2": 8.15, "asymmetry": 0.0, "isotope": "33S", "quadrupole_coupling_size_MHz": 13.7, "highest_NQR_line_MHz": 6.84}}}, "structure": {"cell": {"a": 8.26, "c": 10.847}, "sites": [["Ba", "4e", 0, 0, 0.2905], ["Ba", "4g", 0.1566, 0.6566, 0], ["In", "4f", 0, 0.5, 0.3464], ["Se", "4h", 0.1738, 0.6738, 0.5], ["S", "2a", 0, 0, 0], ["S", "8k", 0.3416, 0.8416, 0.2006]], "relaxed_in": "r²SCAN+rVV10", "starting_structure": "a guess, made by putting other elements into another crystal's structure, and relaxing or resizing it with learned potentials"}, "ground_state": {"method": "r²SCAN+rVV10", "program": "dft", "energy_above_hull_meV_per_atom": 0, "magnetic_order": "none"}, "notes_on_the_results": {"notes": ["By Löwdin's projections, In's p orbital along the axis of Vzz holds 0.55 electrons, and the two across it 0.54 each on average. These counts move charge from anions to cations, so they compare only between sites with like neighbours, and to about 0.03 electron. In our tests an imbalance of under 0.2 electron followed the gradient poorly."]}, "run_times": {"this_property": ["r²SCAN+rVV10 single point with electric field gradients (26 atoms, 64 k-points): 14 s on 16 vCPUs (AMD EPYC).", "r²SCAN+rVV10 single point (26 atoms, 64 k-points): 22 s on 16 vCPUs (AMD EPYC).", "Together these used 9.6 vCPU-minutes."]}}